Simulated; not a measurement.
{"formula": "CsSnSe3", "space_group": "P-1", "property": "phonon spectrum", "method": {"name": "harmonic phonons by finite displacements in r²SCAN+rVV10", "program": "The DFT code for the forces and phonopy 4.13 for the interpolation, with our own scripts for the force constants and sums", "known_error": "In our tests of r²SCAN on insulators without moments, the highest optical frequency at Γ, without any longitudinal shift, was typically 1.3% from the measured one (91 crystals) and the entropy at 298 K 1.2% (62), with nine in ten within about 6 and 4%, but one soft polar mode was 30% too low."}, "notes": ["The force constants are from frozen waves at 8 distinct wavevectors, on a superlattice that is at least 14 Å across.", "The LO–TO splitting is from Born charges and ε∞ found by perturbation theory with r²SCAN.", "The optical frequencies at Γ are without the shift of the longitudinal modes.", "The sums over the modes are given whether or not the crystal survives to each temperature, and leave out anharmonicity and thermal expansion.", "An instability between the calculated wavevectors could be missed, as could a weak one to a uniform strain.", "The Debye temperature is that of a Debye spectrum with the same mean frequency, and can lie far from the usual one, which rests on the sound waves.", "Wavevectors q are in the reciprocal axes of the conventional cell.", "The values leave out spin–orbit coupling.", "The remaining notes are on the crystal's structure and ground state.", "The gap in r²SCAN+rVV10 is typically 20 to 30% too narrow, by our tests."], "caution": "Some of these results are doubtful; see the notes after them.", "structure": {"cell": {"a": 7.13, "b": 7.112, "c": 8.08, "alpha": 93.55, "beta": 115.83, "gamma": 109.27}, "sites": [["Cs", "2i", 0.231, 0.1892, 0.3693], ["Sn", "2i", 0.2236, 0.5143, 0.9271], ["Se", "2i", 0.1851, 0.6228, 0.6148], ["Se", "2i", 0.228, 0.6986, 0.2115], ["Se", "2i", 0.3358, 0.2091, 0.9476]], "relaxed_in": "r²SCAN+rVV10", "starting_structure": "a calculated one from the Materials Project"}, "values": {"has_imaginary_modes": false, "highest_frequency_cm-1": 258, "optical_frequencies_at_gamma_cm-1": [40, 41, 49, 52, 55, 64, 65, 67, 71, 77, 79, 89, 94, 99, 104, 128, 138, 139, 161, 175, 178, 196, 219, 223, 245, 246, 252], "highest_longitudinal_frequency_at_gamma_cm-1": 258, "frequencies_at_zone_boundary_cm-1": {"q = (0, 1/2, 0)": [11, 27, 35, 37, 41, 50, 52, 54, 58, 65, 68, 69, 75, 82, 89, 95, 96, 104, 130, 139, 141, 163, 176, 179, 197, 219, 223, 247, 252, 252], "q = (0, 1/2, 1/2)": [18, 23, 32, 39, 43, 46, 49, 56, 62, 66, 73, 76, 78, 82, 88, 93, 94, 108, 121, 134, 142, 163, 176, 186, 188, 220, 235, 244, 251, 254], "q = (0, 0, 1/2)": [20, 23, 27, 33, 50, 50, 54, 56, 62, 65, 69, 70, 79, 84, 88, 93, 94, 109, 122, 132, 141, 163, 176, 187, 189, 221, 235, 243, 248, 254], "q = (1/2, 0, 0)": [21, 33, 35, 38, 46, 50, 52, 56, 56, 61, 72, 76, 77, 86, 87, 91, 98, 106, 115, 146, 157, 170, 176, 183, 192, 221, 238, 238, 244, 252], "q = (1/2, 0, 1/2)": [23, 35, 38, 38, 43, 50, 54, 57, 62, 66, 70, 77, 82, 84, 89, 90, 100, 108, 109, 140, 149, 173, 178, 186, 195, 225, 227, 242, 247, 251], "q = (1/2, 1/2, 1/2)": [28, 34, 35, 44, 46, 47, 49, 59, 61, 64, 72, 76, 79, 83, 87, 91, 101, 110, 110, 138, 150, 170, 174, 185, 194, 225, 227, 243, 246, 252], "q = (1/2, 1/2, 0)": [33, 33, 35, 35, 42, 47, 55, 55, 64, 66, 67, 75, 76, 84, 87, 90, 98, 107, 115, 146, 153, 170, 174, 182, 192, 220, 238, 239, 249, 252]}, "dispersion_cm-1": {"(ζ, 0, 0)": {"ζ = 0": [0, 0, 0, 40, 41, 49, 52, 55, 65, 65, 68, 71, 77, 79, 90, 94, 102, 104, 128, 138, 146, 175, 176, 196, 196, 221, 223, 245, 246, 252], "ζ = 1/4*": [14, 23, 37, 40, 43, 51, 54, 57, 59, 61, 64, 71, 77, 83, 84, 96, 102, 106, 121, 141, 151, 173, 178, 189, 194, 221, 228, 244, 245, 252], "ζ = 1/2": [21, 33, 35, 38, 46, 50, 52, 56, 56, 61, 72, 76, 77, 86, 87, 91, 98, 106, 115, 146, 157, 170, 176, 183, 192, 221, 238, 238, 244, 252]}, "(0, ζ, 0)": {"ζ = 0": [0, 0, 0, 40, 42, 49, 52, 56, 65, 66, 71, 71, 77, 79, 89, 94, 100, 104, 128, 138, 141, 163, 175, 179, 196, 219, 223, 246, 252, 252], "ζ = 1/4*": [7, 16, 26, 37, 41, 48, 52, 58, 60, 67, 68, 71, 73, 82, 89, 95, 98, 104, 129, 138, 141, 163, 175, 179, 196, 219, 223, 247, 251, 252], "ζ = 1/2": [11, 27, 35, 37, 41, 50, 52, 54, 58, 65, 68, 69, 75, 82, 89, 95, 96, 104, 130, 139, 141, 163, 176, 179, 197, 219, 223, 247, 252, 252]}, "(0, 0, ζ)": {"ζ = 0": [0, 0, 0, 40, 43, 49, 52, 56, 65, 66, 67, 71, 77, 79, 91, 94, 103, 104, 128, 138, 141, 162, 175, 178, 196, 223, 232, 246, 248, 252], "ζ = 1/4*": [10, 19, 31, 34, 41, 47, 52, 58, 61, 65, 68, 70, 80, 82, 88, 94, 97, 108, 126, 133, 141, 163, 176, 182, 194, 221, 234, 245, 248, 253], "ζ = 1/2": [20, 23, 27, 33, 50, 50, 54, 56, 62, 65, 69, 70, 79, 84, 88, 93, 94, 109, 122, 132, 141, 163, 176, 187, 189, 221, 235, 243, 248, 254]}}, "density_of_states": {"bin_width_cm-1": 20, "percent_of_modes": [2, 11, 16, 15, 12, 6, 4, 4, 7, 6, 1, 6, 10]}, "mean_frequency_cm-1": 115, "mean_frequency_by_element_cm-1": {"Cs": 53, "Sn": 138, "Se": 128}, "debye_temperature_of_the_mean_frequency_K": 221, "widest_gap_cm-1": 20, "branch_groups": [{"branches": 25, "range_cm-1": [0, 198], "kinetic_energy_percent": {"Se": 60, "Cs": 24, "Sn": 17}}, {"branches": 5, "range_cm-1": [218, 258], "kinetic_energy_percent": {"Se": 62, "Sn": 37}}], "zero_point_energy_meV_per_atom": 21.4, "vibrational_free_energy_meV_per_atom": {"50 K": 19, "100 K": 11, "200 K": -19, "298 K": -61, "600 K": -233, "1000 K": -522}, "vibrational_entropy_J_per_K_mol_atoms": {"50 K": 10.0, "100 K": 21.2, "200 K": 36.1, "298 K": 45.6, "600 K": 62.7, "1000 K": 75.4}, "isochoric_heat_capacity_J_per_K_mol_atoms": {"50 K": 12.8, "100 K": 19.3, "200 K": 23.1, "298 K": 24.1, "600 K": 24.7, "1000 K": 24.9}, "isochoric_specific_heat_at_298_K_J_per_g_K": 0.247, "mean_on_site_force_constant_N_per_m": {"Cs": 25, "Sn": 176, "Se": 99}, "rms_displacement_along_one_axis_at_298_K_Å": null, "rms_displacement_along_one_axis_at_0_K_Å": {"Cs": 0.053, "Sn": 0.042, "Se": 0.051}, "rms_displacement_by_axis_at_298_K_Å": null}, "ground_state": {"method": "r²SCAN+rVV10", "program": "dft", "energy_above_hull_meV_per_atom": 0, "magnetic_order": "none"}, "notes_on_the_results": {"notes": ["The zone's boundary is listed only where a wave doubles the cell. The softest mode there has 51% of its kinetic energy on Se, 25% on Sn and 24% on Cs, and moves the atoms mostly along c.", "In the interpolation, a few waves near zero frequency give 10% of the atoms' mass-weighted mean square displacement when warm. So the displacements at 298 K are unsettled and may be far off, and those at 0 K and the sums at 50 to 200 K are less sure than the rest.", "The dispersion's lines are in the reciprocal axes of the conventional cell, and run from Γ up to the wave that doubles the primitive cell. A point with * is interpolated, which is least sure for the lowest branches, and can make a real mode imaginary. At ζ = 0 the longitudinal modes have their shift for that direction. Here the interpolation may well make the lowest modes too soft."]}, "run_times": {"this_property": ["r²SCAN+rVV10 single point, 145 runs: from 10 s (10 atoms, 96 k-points) to 39 s (20 atoms, 48 k-points) on 16 vCPUs, summing to 62 min.", "r²SCAN DFPT permittivity and Born charges with their ground state (10 atoms, 48 k-points, further k-points of its own for the field's response): 87 s on 16 vCPUs (AMD EPYC).", "phonopy, phonon spectrum and thermal properties from given force constants (10 atoms): 4 s on 4 vCPUs (AMD EPYC).", "phonopy, phonon density of states from given force constants (10 atoms): 2 s on 4 vCPUs (AMD EPYC).", "phonopy, phonon dispersion from given force constants (10 atoms): 1 s on 4 vCPUs (AMD EPYC).", "Together these used 17 vCPU-hours."]}}